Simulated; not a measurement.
{"formula": "Fe6Pd5Au", "space_group": "Immm", "property": "orbital make-up of the electronic states", "method": {"name": "r²SCAN, with Löwdin's projections of the states", "program": "our DFT code", "known_error": "In our tests on 61 crystals, our DFT code and VASP agreed within 0.05 eV on a centre and 1 point on a share nine times in ten, but another choice of orbitals often changes a share by 10 to 60% of itself, and typically moves a centre by 0.1 eV, or by 0.3 for an early metal's d and 0.7 for a metal's p."}, "notes": ["Our DFT code projects the states on free atoms' orbitals, made orthogonal by Löwdin's method, and our own script averages over energy, so counts and shares are approximate.", "A shell's centre is the mean energy of the middle 80% of its filled states, over all its element's atoms, and its marks are the means around their 10% and 90% points. Its count includes its share of the bonds, so a formally empty shell has one too.", "Energies are from the Fermi level, and states are counted down to −12 eV. A shell may have gaps between its marks, so its centre is a mean and needn't be a level. Weight in a distant band can pull a mark far out, and the centre too.", "Densities of states are of both spins, and are converged to about 5%, except beside narrow peaks and in dips. Those at the Fermi level are averaged over about 0.1 eV, so beside a steep edge they take in its tail.", "The rest of the states lies in shells that aren't named, such as most elements' outer s, or in no orbital, as between the atoms. Most metals' empty p shells aren't projected on, so their neighbours' counts and shares take in part of that weight.", "These states are calculated without spin–orbit coupling, which would split Au 5d.", "The remaining notes are on the crystal's structure and ground state.", "r²SCAN puts the magnetic metals Cr, Fe and Co too low in energy beside many of their compounds, so one that has been made can seem unstable, most of all where that element is among its competing phases.", "r²SCAN can give a metal moments that are too large, or that the real one lacks, and can choose the wrong order."], "values": {"filled_shells": {"Fe 3d": {"electrons_per_atom": 6.5, "centre_eV": -3.18, "lower_mark_eV": -5.2, "upper_mark_eV": -0.7}, "Pd 4d": {"electrons_per_atom": 9.3, "centre_eV": -3.51, "lower_mark_eV": -5.5, "upper_mark_eV": -1.7}, "Au 5d": {"electrons_per_atom": 9.6, "centre_eV": -5.42, "lower_mark_eV": -6.5, "upper_mark_eV": -2.7}}, "states_at_the_fermi_level_per_eV_per_atom": 0.58, "mean_states_per_eV_per_atom_in_ranges_from_the_fermi_level": {"−1.5 to 0 eV": 0.72, "−0.3 to 0 eV": 0.63, "0 to 0.3 eV": 0.58, "0 to 1.5 eV": 0.85}, "shares_at_the_fermi_level_percent": {"Fe 3d": 63, "Pd 4d": 14, "Au 5d": 2, "the rest": 21}, "states_at_the_fermi_level_per_eV_per_atom_of_its_element": {"Fe 3d": 0.73, "Pd 4d": 0.2, "Au 5d": 0.11}}, "structure": {"cell": {"a": 3.828, "b": 7.589, "c": 11.476}, "sites": [["Fe", "4g", 0, 0.2448, 0], ["Fe", "8l", 0, 0.2526, 0.3319], ["Pd", "2b", 0, 0.5, 0.5], ["Pd", "4i", 0, 0, 0.1673], ["Pd", "4j", 0.5, 0, 0.3329], ["Au", "2c", 0.5, 0.5, 0]], "relaxed_in": "r²SCAN", "starting_structure": "a calculated one from the Alexandria database"}, "ground_state": {"method": "r²SCAN", "program": "our DFT code", "energy_above_hull_meV_per_atom": 29, "magnetic_order": "ferromagnetic"}, "notes_on_the_results": {"notes": ["Within 1.5 eV of the Fermi level the density of states, per eV and atom and averaged over about 0.1 eV, is highest (1.32) at +1.40 eV. Within 1.5 eV of the Fermi level it is lowest (0.55) at +0.45 eV."]}, "run_times": {"this_property": ["Our DFT code, r²SCAN single point with density of states (12 atoms, 10×10×10 k-mesh, 19×19×19 k-mesh for the density of states, spin-polarised): 16 min on 16 vCPUs (Intel Xeon)."]}}